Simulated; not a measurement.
{"material": "amorphous SiO₂/largely crystalline HfO₂ with an oxide layer of 50% Eu and 50% La", "family": "dipole layers between amorphous silica and largely crystalline hafnia", "design": {"dopant": "La", "codopant": "Eu", "share": 50}, "added_cations_1e14_per_cm2": {"Eu": 3.63, "La": 3.63}, "method": "Learned potentials made this structure. NEP89 quenched the two films, and PET-MAD relaxed them, and then, with every mass set to 25 u, melted the middle of the stack at 5000 K, held it at 3200 K for 4.5 ps, cooled it to 1400 K in 9 ps and then to 100 K, and relaxed it. r²SCAN in VASP at 420 eV (PAW, Γ point, dipole correction) then relaxed it for up to 12 steps, towards 0.12 eV/Å. Atoms tagged 0 stayed where the potentials put them, and those tagged 2 moved as one body. A threshold shift is the vacuum step of a blank, which is the same stack with a layer of HfO₂, less this stack's. The learned potential is poor for open 4f shells, so it melted Y in place of Eu, and only the DFT relaxation tells the two apart. There Eu is trivalent, with its 4f electrons held in the core, so their levels are left out of the gap. Our DFT code has no PAW file of Eu, Gd or Yb with 4f in the core, so VASP calculated these cells. The undoped ones are our DFT code's.", "check_against_measurements": "This method missed its check: for six elements, differences between mean shifts were 0.32 V off, where 0.25 was allowed and predicting no change gives 0.44. That supports a large change's direction, and not its size. The other quantities are unchecked. No measured shift was compared for Eu.", "limits": "There is no silicon channel, gate metal or fixed charge, and the layer was put at the interface by hand. The potentials have no explicit long-range electrostatics. PET-MAD's energies favour large dipoles more than r²SCAN's do, so it probably exaggerates differences between layers. The slab's free faces can set its gap. The melt's height is fixed by an assumed volume for each oxide, which the added thickness mostly repeats.", "note": "This is one small glass. Its step scatters from glass to glass by 0.6 to 1.2 V, depending on the layer, so only the mean of many is a prediction. A state's shares are of its weight inside VASP's PAW spheres, and another division would give other shares.", "zero_of_the_shifts": "The blank only adds HfO₂ to HfO₂, which should shift nothing, yet its vacuum step lies 0.26 ± 0.05 V from that of the stack with no layer, for an unknown cause. So the zero of these shifts is unsure by about that much, and those from the blank were mostly more negative than the measured ones.", "threshold_shift_of_all_cells_V": {"mean": -0.536, "standard_error": 0.068, "cells": 127, "mean_from_the_stack_with_no_layer": -0.275}, "r2SCAN": {"vacuum_step_hafnia_less_silica_eV": -0.914, "slab_gap_eV": 4.065, "highest_filled_state_shares": {"O": 0.94, "Si": 0.0, "Hf": 0.05, "La": 0.01, "Eu": 0.0}, "lowest_empty_state_shares": {"O": 0.06, "Si": 0.0, "Hf": 0.24, "La": 0.62, "Eu": 0.07}, "threshold_shift_V": -0.061, "largest_force_left_eV_per_angstrom": 0.475, "dopants": {"Eu": {"effective_coordination_number": 5.15, "oxygen_bond_angstrom": 2.295, "share_of_its_oxygens_on_Si": 0.3, "share_of_its_oxygens_on_Hf": 0.8}, "La": {"effective_coordination_number": 5.45, "oxygen_bond_angstrom": 2.438, "share_of_its_oxygens_on_Si": 0.17, "share_of_its_oxygens_on_Hf": 0.87}}, "Si_O_Si_bridges": 43, "oxygens_on_one_Si": 10, "O_O_bonds": 0}, "structure_from_the_learned_potentials": {"cell_angstrom": [10.5, 10.5, 30.0], "elements": "O O O O O O Si O Si Si Si O O O O O Si Si Si O O O O O O Si Si Si O O O Si O O O O Si O O O O Si O O O O Si Si O O Si Si O O Si O O O O O Si Si Si Si O O O Si O O O Si O O Hf O O Hf O Hf O O O Hf O Hf O O O O Hf O Hf Hf Hf Hf O O O O O O Hf O O O Hf O Hf O O O O Hf O O Hf Hf O O O Hf O O Hf O Hf O O O Hf Hf O O O Hf Hf O O O O Hf O O La O O O O Eu O O Eu La O Eu La La O Eu O O O O", "tags": "10111001101101000101001001100010000101111001000010001111001111100101010121112212222122111221211121121122211112112222121221122112211122122111222111111111111111111111", "positions_angstrom": [[8.204, 2.465, 10.427], [5.072, 6.774, 6.797], [5.653, 6.11, 10.3], [8.591, 5.898, 12.622], [2.003, 8.191, 12.223], [7.881, 7.636, 6.46], [1.552, 8.604, 6.802], [5.473, 8.886, 10.694], [4.172, 5.466, 10.106], [4.148, 9.952, 6.635], [8.759, 2.385, 11.973], [3.236, 6.315, 11.115], [2.979, 3.093, 6.704], [4.245, 2.458, 12.819], [3.766, 5.393, 8.527], [9.77, 1.144, 8.892], [4.413, 2.364, 6.936], [6.931, 9.549, 11.195], [8.202, 1.289, 9.295], [4.062, 4.033, 10.868], [1.189, 4.68, 8.286], [5.832, 3.13, 6.628], [1.886, 1.252, 12.246], [2.469, 7.542, 7.667], [9.342, 5.638, 5.739], [1.742, 6.855, 11.422], [3.505, 1.085, 12.185], [9.357, 4.074, 6.185], [6.7, 7.83, 8.651], [0.802, 9.751, 7.666], [1.078, 6.83, 9.966], [0.252, 5.694, 9.147], [4.373, 0.968, 6.087], [9.897, 6.681, 8.147], [2.63, 5.498, 6.204], [7.638, 8.024, 11.06], [3.447, 0.871, 9.089], [9.799, 3.601, 12.35], [0.645, 10.154, 10.509], [6.896, 10.153, 12.653], [8.909, 8.075, 14.224], [7.42, 2.819, 6.908], [1.883, 1.278, 8.906], [2.564, 4.437, 13.311], [0.444, 3.66, 6.098], [4.423, 2.023, 8.524], [1.805, 4.212, 6.829], [0.62, 0.262, 8.905], [1.921, 7.624, 15.249], [3.784, 10.035, 8.227], [9.432, 7.019, 6.606], [6.34, 7.835, 7.074], [3.996, 10.379, 13.126], [9.774, 5.047, 10.256], [6.321, 7.571, 10.174], [0.688, 5.933, 12.349], [8.34, 2.939, 5.499], [7.462, 1.465, 7.841], [6.752, 6.474, 14.449], [3.864, 0.788, 10.649], [3.859, 4.056, 12.494], [8.372, 6.57, 14.095], [5.131, 6.307, 14.243], [3.541, 6.37, 7.252], [8.438, 3.956, 7.584], [7.55, 0.005, 10.031], [2.795, 9.296, 5.93], [9.813, 5.143, 11.876], [5.598, 9.187, 6.51], [9.663, 1.046, 12.169], [0.24, 7.899, 6.063], [0.58, 0.275, 12.056], [7.806, 3.009, 22.482], [3.145, 7.577, 18.295], [2.859, 6.418, 20.242], [7.525, 2.446, 12.975], [7.805, 10.01, 22.483], [3.967, 1.256, 22.98], [9.993, 1.141, 16.287], [1.302, 6.505, 24.075], [7.849, 1.258, 24.44], [10.334, 6.507, 22.681], [10.333, 3.006, 22.683], [8.256, 2.952, 20.277], [2.596, 4.755, 24.451], [1.302, 3.005, 24.075], [10.372, 8.754, 16.82], [4.601, 2.709, 18.265], [6.713, 1.456, 19.994], [7.849, 4.757, 24.438], [6.556, 3.004, 24.069], [3.575, 8.306, 20.881], [9.219, 4.756, 22.967], [4.944, 2.857, 20.234], [2.639, 8.932, 13.953], [7.781, 10.196, 20.346], [0.156, 1.255, 24.496], [0.683, 2.844, 19.237], [9.247, 1.213, 20.86], [5.41, 1.254, 24.501], [9.322, 4.655, 20.707], [2.312, 5.072, 18.745], [1.302, 10.004, 24.076], [0.155, 4.756, 24.497], [2.556, 6.509, 22.494], [0.169, 4.376, 17.031], [0.814, 2.366, 17.252], [6.584, 4.091, 20.237], [9.67, 9.647, 15.199], [10.332, 10.005, 22.684], [5.02, 6.592, 19.455], [3.819, 1.332, 20.844], [5.08, 10.005, 22.688], [6.556, 6.504, 24.069], [2.597, 1.258, 24.452], [5.409, 8.254, 24.5], [8.455, 4.766, 16.91], [9.219, 1.256, 22.968], [6.831, 5.565, 17.626], [2.554, 3.01, 22.492], [7.807, 6.509, 22.482], [9.988, 8.301, 18.948], [0.855, 6.74, 19.959], [2.597, 8.258, 24.449], [3.968, 8.255, 22.978], [9.007, 8.404, 20.718], [0.307, 4.947, 19.11], [5.409, 4.755, 24.5], [7.848, 8.257, 24.437], [4.384, 10.136, 17.948], [4.623, 8.647, 19.269], [3.815, 1.309, 16.87], [0.155, 8.254, 24.497], [5.08, 3.005, 22.688], [9.183, 5.654, 15.177], [6.556, 10.004, 24.07], [9.22, 8.255, 22.967], [4.307, 5.638, 15.459], [1.054, 9.383, 19.295], [6.465, 8.758, 19.948], [5.081, 6.504, 22.686], [3.967, 4.755, 22.979], [2.554, 10.011, 22.493], [3.89, 4.611, 20.829], [1.471, 5.358, 15.05], [2.04, 0.889, 17.934], [7.556, 3.258, 15.92], [2.492, 2.849, 16.246], [4.571, 7.83, 13.977], [5.85, 9.873, 14.416], [5.457, 1.337, 15.574], [9.326, 6.296, 18.385], [2.084, 9.108, 17.237], [7.275, 6.372, 20.045], [7.792, 10.2, 15.55], [6.152, 3.06, 14.325], [1.507, 0.853, 20.4], [4.499, 5.145, 17.694], [3.054, 10.193, 15.572], [7.9, 1.301, 17.051], [8.63, 3.138, 18.305], [8.661, 10.014, 18.584], [0.615, 9.937, 13.536], [5.117, 4.969, 13.16]]}, "structure_after_r2SCAN": {"cell_angstrom": [10.5, 10.5, 30.0], "elements": "O O O O O O Si O Si Si Si O O O O O Si Si Si O O O O O O Si Si Si O O O Si O O O O Si O O O O Si O O O O Si Si O O Si Si O O Si O O O O O Si Si Si Si O O O Si O O O Si O O Hf O O Hf O Hf O O O Hf O Hf O O O O Hf O Hf Hf Hf Hf O O O O O O Hf O O O Hf O Hf O O O O Hf O O Hf Hf O O O Hf O O Hf O Hf O O O Hf Hf O O O Hf Hf O O O O Hf O O La O O O O Eu O O Eu La O Eu La La O Eu O O O O", "tags": "10111001101101000101001001100010000101111001000010001111001111100101010121112212222122111221211121121122211112112222121221122112211122122111222111111111111111111111", "positions_angstrom": [[8.239, 2.448, 10.434], [5.072, 6.774, 6.797], [5.644, 6.105, 10.307], [8.551, 5.648, 12.541], [2.067, 8.217, 12.008], [7.881, 7.636, 6.46], [1.552, 8.604, 6.802], [5.53, 8.865, 10.747], [4.201, 5.382, 10.094], [4.148, 9.952, 6.635], [8.9, 2.312, 11.943], [3.206, 6.128, 11.131], [2.979, 3.093, 6.704], [4.264, 2.235, 12.73], [3.766, 5.393, 8.527], [9.77, 1.144, 8.892], [4.413, 2.364, 6.936], [7.012, 9.529, 11.19], [8.202, 1.289, 9.295], [4.14, 3.891, 10.744], [1.189, 4.68, 8.286], [5.832, 3.13, 6.628], [1.94, 0.95, 12.319], [2.469, 7.542, 7.667], [9.342, 5.638, 5.739], [1.753, 6.796, 11.382], [3.551, 0.836, 12.182], [9.357, 4.074, 6.185], [6.7, 7.83, 8.651], [0.802, 9.751, 7.666], [1.097, 6.817, 9.933], [0.252, 5.694, 9.147], [4.373, 0.968, 6.087], [9.897, 6.681, 8.147], [2.63, 5.498, 6.204], [7.686, 7.987, 11.042], [3.447, 0.871, 9.089], [10.025, 3.48, 12.267], [0.649, 10.069, 10.455], [7.063, 10.174, 12.637], [8.895, 7.784, 14.142], [7.42, 2.819, 6.908], [1.883, 1.278, 8.906], [2.564, 4.2, 13.107], [0.444, 3.66, 6.098], [4.423, 2.023, 8.524], [1.805, 4.212, 6.829], [0.62, 0.262, 8.905], [2.074, 7.278, 14.997], [3.784, 10.035, 8.227], [9.432, 7.019, 6.606], [6.34, 7.835, 7.074], [4.143, 10.116, 13.038], [9.788, 5.01, 10.223], [6.344, 7.548, 10.181], [0.684, 5.912, 12.331], [8.34, 2.939, 5.499], [7.462, 1.465, 7.841], [6.767, 6.211, 14.375], [3.867, 0.689, 10.621], [3.9, 3.82, 12.358], [8.386, 6.281, 14.03], [5.164, 5.976, 14.118], [3.541, 6.37, 7.252], [8.438, 3.956, 7.584], [7.572, -0.028, 9.989], [2.795, 9.296, 5.93], [9.861, 5.032, 11.834], [5.598, 9.187, 6.51], [9.743, 0.94, 12.128], [0.24, 7.899, 6.063], [0.593, 0.056, 12.055], [8.069, 2.408, 22.224], [3.35, 7.003, 18.062], [3.066, 5.862, 20.061], [7.706, 2.455, 12.973], [8.068, 9.409, 22.225], [4.23, 0.654, 22.722], [10.121, 0.676, 16.201], [1.565, 5.903, 23.817], [8.113, 0.656, 24.182], [10.597, 5.905, 22.423], [10.596, 2.405, 22.425], [8.516, 2.399, 20.075], [2.86, 4.154, 24.193], [1.565, 2.403, 23.817], [10.55, 8.177, 16.648], [4.852, 2.225, 18.065], [7.057, 0.894, 19.544], [8.112, 4.156, 24.18], [6.82, 2.403, 23.811], [3.82, 7.735, 20.643], [9.482, 4.154, 22.709], [5.191, 2.33, 20.037], [2.765, 8.671, 13.801], [7.996, 9.611, 20.099], [0.419, 0.654, 24.238], [0.817, 2.336, 19.034], [9.472, 0.627, 20.613], [5.673, 0.653, 24.243], [9.571, 4.1, 20.513], [2.496, 4.482, 18.616], [1.566, 9.403, 23.818], [0.418, 4.155, 24.239], [2.819, 5.907, 22.236], [0.352, 3.921, 16.828], [0.976, 1.896, 17.071], [6.838, 3.503, 20.081], [9.762, 9.276, 15.187], [10.595, 9.403, 22.426], [5.177, 6.014, 19.286], [4.101, 0.774, 20.596], [5.343, 9.404, 22.43], [6.819, 5.902, 23.811], [2.86, 0.657, 24.194], [5.672, 7.652, 24.242], [8.613, 4.348, 16.77], [9.482, 0.654, 22.71], [6.98, 5.128, 17.452], [2.817, 2.408, 22.234], [8.07, 5.907, 22.224], [10.204, 7.758, 18.772], [1.069, 6.213, 19.727], [2.86, 7.656, 24.191], [4.232, 7.653, 22.72], [9.201, 7.814, 20.498], [0.481, 4.428, 18.923], [5.672, 4.153, 24.242], [8.111, 7.655, 24.179], [4.51, 9.592, 17.72], [4.816, 8.073, 19.005], [3.947, 0.859, 16.756], [0.418, 7.652, 24.239], [5.343, 2.403, 22.43], [9.236, 5.339, 15.059], [6.819, 9.402, 23.812], [9.483, 7.653, 22.709], [4.39, 5.239, 15.32], [1.265, 8.864, 19.118], [6.655, 8.215, 19.661], [5.344, 5.903, 22.428], [4.23, 4.153, 22.721], [2.817, 9.41, 22.235], [4.131, 4.02, 20.595], [1.514, 5.058, 14.906], [2.181, 0.428, 17.775], [7.603, 2.913, 15.833], [2.69, 2.368, 16.11], [4.591, 7.491, 13.845], [6.046, 9.431, 14.357], [5.638, 0.884, 15.544], [9.491, 5.781, 18.226], [2.276, 8.604, 17.042], [7.448, 5.836, 19.861], [7.887, 9.735, 15.598], [6.127, 2.696, 14.262], [1.725, 0.336, 20.199], [4.653, 4.645, 17.517], [3.161, 9.866, 15.392], [7.811, 0.938, 16.991], [8.84, 2.748, 18.125], [8.903, 9.384, 18.394], [0.544, 9.668, 13.484], [5.166, 4.702, 13.012]]}, "run_times": ["melt and quench of 2 cells with the learned potential PET-MAD, 64 runs (164 atoms): 2,066 to 4,894 s each on 4 vCPUs (AMD EPYC, Intel Xeon).", "r²SCAN relaxation in VASP, 127 runs (164 atoms): 2,316 to 6,812 s each on 16 vCPUs (AMD EPYC, Intel Xeon).", "HSE06 single point in VASP, 4 runs (164 atoms): 1,960 to 2,099 s each on 16 vCPUs (AMD EPYC)."]}